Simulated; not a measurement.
{"formula": "Sr2ScGaO5", "space_group": "Ima2", "property": "doping limits", "method": {"name": "r²SCAN supercells of the charged native defects, at one k-point, corrected for their size, and set against HSE06's band edges", "program": "VASP 6.6.1, with our DFT code for the band edges and the permittivity, and pydefect 0.10.1 for the correction", "known_error": "Where two crystals' limits differed by 0.75 eV or more, the one with the lower value had reached the higher measured carrier density in 26 of 26 p-type pairs, mostly against three oxides, and 36 of 47 n-type ones, and in wide gaps the limits can be too hopeful by 0.7 eV or more."}, "notes": ["The limits are from vacancies of Sr, Sc, Ga and O; interstitial Sr, Sc, Ga and O; the antisites O on Sr, O on Sc, O on Ga, Sr on O, Sc on O, Sc on Sr, Ga on O, Ga on Sr, Sr on Sc, Sr on Ga and Ga on Sc. Net charges are in brackets, with any spin. With its electrons paired, each is taken at its usual charges, or, if it has none, at growing charges of both signs, up to one that is too great for it, and beyond 4 only as far as its ions' full charges lead. Unpaired electrons are tried where one of those states has a level for them. A listed state needn't be the defect's stable one anywhere in the gap, and at a high charge may include carriers that the host traps beside it. The supercell has 90 atoms, and its images lie 11.8 Å apart. There, at one mean-value k-point, away from Γ, VASP relaxed 159 defect structures with PBEsol, and then, with r²SCAN, each defect's best at each charge that it held. A relaxation stops, often at its first step in the second functional, once it is predicted to gain under 4 meV more in the first or 8 meV in the second, and that gain is counted. One that runs out of steps may have up to 50 meV left. The size correction (after Kumagai and Oba) uses a static permittivity of 12 to 21 by axis.", "A limit is the Fermi level at which the first of these native defects costs nothing, and says nothing of whether a dopant dissolves or is shallow.", "The remaining notes are on the crystal's structure and ground state.", "The gap in r²SCAN is typically 20 to 30% too narrow, by our tests."], "caution": "Some of these results are doubtful; see the notes after them.", "structure": {"cell": {"a": 15.112, "b": 5.925, "c": 5.697}, "sites": [["Sr", "8c", 0.1116, 0.0205, 0], ["Sc", "4a", 0, 0, 0.4937], ["Ga", "4b", 0.25, 0.5722, 0.0238], ["O", "4b", 0.25, 0.6592, 0.3447], ["O", "8c", 0.012, 0.7465, 0.2459], ["O", "8c", 0.1441, 0.0663, 0.4721]], "relaxed_in": "r²SCAN", "starting_structure": "a calculated one from the Materials Project"}, "values": {"host_band_gap_eV": 4.5, "p_type_limit_above_valence_band_eV": 0.59, "n_type_limit_below_conduction_band_eV": 0.69, "growth_for_these_limits": "the best for each doping"}, "ground_state": {"method": "r²SCAN", "program": "our DFT code", "energy_above_hull_meV_per_atom": 0, "magnetic_order": "none"}, "notes_on_the_results": {"notes": ["Aligned by the mean electrostatic potential, HSE06's valence-band top lies 0.76 eV below r²SCAN's, and its conduction-band bottom 0.33 eV above r²SCAN's, whose gap is 3.41 eV with the supercell's settings. The chemical potentials are bounded by the crystal's competing phases, calculated in our DFT code with r²SCAN at 0 K, and by O₂ at 1000 K and 1 bar, with free energies from CODATA and the NIST-JANAF tables. Any lower form of its own formula is ignored.", "p-type limit: 0.59 eV, counted from the valence-band top into the gap. With the Fermi level there, the O vacancy (2+) costs nothing. This is in the growth that favours p-type doping most, with chemical potentials, counted from the elements at 0 K, of −4.85 eV for Sr, −8.14 eV for Sc, −4.35 eV for Ga and −1.10 eV for O, in equilibrium with O₂ gas at 1000 K and 1 bar, solid SrSc₂O₄ from the Materials Project and solid SrO from the Materials Project.", "In that growth, with the Fermi level at the valence-band top, the formation energies, in the order in which the donors would pin it, are −1.18 eV for the O vacancy (2+), 0.22 eV for Sr on O (4+), 0.21 eV for interstitial Sc (3+), 0.28 eV for interstitial Ga (3+), 0.50 eV for Sc on O (5+), 0.82 eV for Ga on O (5+), 0.63 eV for interstitial Sr (2+), 0.35 eV for Sc on Sr (+), 2.89 eV for Sc on O (4+, spin 1/2), 3.13 eV for Ga on O (4+, spin 1/2), 1.98 eV for Ga on Sr (2+, spin 1/2), 3.17 eV for Ga on O (3+), 3.45 eV for Sr on O (3+, spin 1/2), 3.79 eV for Sc on O (3+), 3.09 eV for interstitial Ga (2+, spin 1/2), 1.71 eV for Ga on Sr (+), 1.85 eV for the O vacancy (+, spin 1/2), 4.42 eV for Sr on O (2+), 4.44 eV for interstitial Sc (2+, spin 1/2), 4.84 eV for O on Sc (2+, spin 3/2), 5.69 eV for Ga on O (2+, spin 1/2), 6.69 eV for Sc on O (2+, spin 1/2), 4.15 eV for O on Ga (+), 4.66 eV for interstitial Ga (+), 5.81 eV for O on Sc (+), 7.97 eV for Ga on O (+), 8.15 eV for Sr on O (+, spin 1/2) and 8.79 eV for Sc on O (+). Where a defect costs more at a greater charge, by these energies it never takes that charge with the Fermi level in the gap. For a lower form of Ga on O (5+) there is only a rough estimate from PBEsol, by which it would pin the Fermi level later. Around the O vacancy (2+), its 2 nearest Sc (at first 2.06 Å away) move about 0.15 Å outwards.", "n-type limit: 0.69 eV, counted from the conduction-band bottom into the gap. With the Fermi level there, interstitial O (2−) costs nothing. This is in the growth that favours n-type doping most, with chemical potentials, counted from the elements at 0 K, of −2.02 eV for Sr, −3.89 eV for Sc, −0.09 eV for Ga and −3.93 eV for O, in equilibrium with solid SrSc₂O₄ from the Materials Project, solid SrO from the Materials Project and solid SrGa₄ from the Materials Project.", "In that growth, with the Fermi level at the conduction-band bottom, the formation energies, in the order in which the acceptors would pin it, are −1.39 eV for interstitial O (2−), −0.80 eV for the Ga vacancy (3−), −1.14 eV for O on Ga (5−), −0.44 eV for the Sr vacancy (2−), −0.52 eV for O on Sc (5−), −0.26 eV for the Sc vacancy (3−), 1.39 eV for O on Ga (4−, spin 1/2), 0.42 eV for Sr on Ga (−), 1.75 eV for O on Sr (4−), 2.24 eV for O on Sc (4−, spin 1/2), 2.40 eV for Ga on O (3−), 2.96 eV for O on Ga (3−), 1.02 eV for Sr on Sc (−), 3.18 eV for O on Sr (3−, spin 1/2), 2.24 eV for the Ga vacancy (2−, spin 1/2), 2.66 eV for Ga on O (2−, spin 1/2), 2.73 eV for the Sc vacancy (2−, spin 1/2), 1.37 eV for Ga on Sr (−), 4.44 eV for O on Sc (3−), 1.79 eV for interstitial O (−, spin 1/2), 6.22 eV for Sc on O (3−), 4.31 eV for O on Sr (2−), 5.52 eV for O on Ga (2−, spin 1/2), 5.77 eV for Sc on O (2−, spin 1/2), 3.37 eV for Ga on O (−), 7.24 eV for O on Sc (2−, spin 1/2), 5.51 eV for Sc on O (−), 7.87 eV for O on Sr (−, spin 1/2), 8.68 eV for O on Ga (−) and 9.92 eV for O on Sc (−). Where a defect costs more at a greater charge, by these energies it never takes that charge with the Fermi level in the gap. For Sr on O (2−) and a lower form of Sc on O (3−) there is only a rough estimate from PBEsol, by which each would pin the Fermi level later. Interstitial O (2−) has 2 Ga at 2.01 to 2.09 Å and 2 Sr at 2.55 Å.", "HSE06 often falls short in a gap this wide. DD-RSH-CAM, a hybrid whose exact exchange follows the crystal's screening in r²SCAN, puts the band edges 6.0 eV apart, by our DFT code and without spin–orbit coupling. In oxides that is often 0.5 eV or more too wide. With its edges in place of HSE06's, the same defects would give a p-type limit of 1.65 eV and an n-type limit of 1.13 eV. In our tests on four oxides and nitrides, published n-type limits lay within about 0.2 eV of DD-RSH-CAM's, and three p-type ones between the two hybrids'.", "O on Sr (2+), O on Sr (+), O on Sc (3+), O on Ga (3+), O on Ga (2+) and the Sr vacancy (−) are left out, since each doesn't hold that charge here, and takes electrons from the valence band or from distant atoms. Sr on O (4−), Sr on O (3−), Ga on Sc (2−) and Ga on Sc (−) are left out, since each doesn't hold that charge here, and gives electrons to the conduction band or to distant atoms. Whether a defect holds a charge was tested only in PBEsol or r²SCAN, so a state that is left out might be held with the Fermi level between r²SCAN's band edge and HSE06's. The p-type limit lies beyond r²SCAN's own band edge, so such a state could pin the Fermi level sooner. A hole or an electron in a wide orbital that is made of a band's own states is taken to move with that band's edge from r²SCAN to HSE06. The formation energies above include that change, which is 0.33 eV for interstitial Sc (2+, spin 1/2) and 0.76 eV for Ga on Sr (2+, spin 1/2)."]}, "run_times": {"this_property": ["Our DFT code, r²SCAN single point (18 atoms, 32 k-points): 11 s on 4 vCPUs (AMD EPYC).", "Our DFT code, HSE06 single point (18 atoms, 32 k-points): 54 s on 16 vCPUs (AMD EPYC).", "Our DFT code, r²SCAN single point with band energies (18 atoms, 75 k-points, bands at 4 k-points): 16 s on 4 vCPUs (AMD EPYC).", "Our DFT code, r²SCAN DFPT Γ-point phonons, permittivity and Born charges with their ground state (18 atoms, 32 k-points, further k-points of its own for the field's response): 6.7 min on 4 vCPUs (AMD EPYC 7R43).", "pydefect, finite-size charge corrections, 219 runs: 2 to 3 s each on 4 vCPUs (AMD EPYC), summing to 8.7 min.", "Our DFT code, r²SCAN DFPT permittivity and Born charges with their ground state (18 atoms, 32 k-points, further k-points of its own for the field's response): 38 s on 4 vCPUs (AMD EPYC 9R45).", "Our DFT code, RPA@r²SCAN dielectric matrix at one q-point with its ground state (18 atoms, 4 k-points, 1,064 empty bands, 150 eV screening cutoff): 39 s on 16 vCPUs (AMD EPYC).", "Our DFT code, DD-RSH-CAM single point (18 atoms, 32 k-points): 53 s on 16 vCPUs (AMD EPYC 9R45).", "Its runs, timed or not, include those on the perfect crystal, and any on an element, but not those behind its hull of competing phases."]}}